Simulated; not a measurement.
{"formula": "Cu2Si2AsP3", "space_group": "C2", "property": "electric field gradients and quadrupole couplings", "method": {"name": "r²SCAN", "program": "dft", "known_error": "In our tests on 74 crystals, 83 quadrupole couplings of various elements lay typically 10% from the measured ones, and within 25% four times in five, though small ones can be far off."}, "notes": ["The gradients are for atoms at rest. Vzz is the tensor's principal value of largest size. A coupling is the size of eQVzz/h, for the isotope's tabulated quadrupole moment Q (Stone, IAEA, INDC(NDS)-0833, 2021). A site's number counts its element's sites in the structure's order."], "caution": "Some of these results are doubtful; see the notes after them.", "values": {"sites": {"Cu": {"Vzz_1e21_V_per_m2": 2.19, "asymmetry": 0.59, "Vzz_axis": "towards a neighbouring As", "isotope": "63Cu", "quadrupole_coupling_size_MHz": 11.7, "highest_NQR_line_MHz": 6.16}, "Si": {"Vzz_1e21_V_per_m2": 0.55, "asymmetry": 0.55}, "As": {"Vzz_1e21_V_per_m2": -8.14, "asymmetry": 0.9, "isotope": "75As", "quadrupole_coupling_size_MHz": 61.2, "highest_NQR_line_MHz": 34.5}, "P1": {"Vzz_1e21_V_per_m2": -4.66, "asymmetry": 0.77}, "P2": {"Vzz_1e21_V_per_m2": 4.17, "asymmetry": 0.57}}}, "structure": {"cell": {"a": 11.664, "b": 5.186, "c": 5.449, "beta": 117.41}, "sites": [["Cu", "4c", 0.1345, 0, 0.8729], ["Si", "4c", 0.1252, 0.4818, 0.3816], ["As", "2a", 0, 0.7518, 0], ["P", "2b", 0, 0.2301, 0.5], ["P", "4c", 0.2494, 0.2357, 0.2558]], "relaxed_in": "r²SCAN", "starting_structure": "a calculated one from the Open Quantum Materials Database"}, "ground_state": {"method": "r²SCAN", "program": "dft", "energy_above_hull_meV_per_atom": 67, "magnetic_order": "none"}, "notes_on_the_results": {"notes": ["By Löwdin's projections, Cu's d orbitals hold 9.65 electrons, and dxy + dx²−y² − (dxz + dyz)/2 − dz² is −0.01, with z along the axis of Vzz. These counts move charge from anions to cations, so they compare only between sites with like neighbours, and to about 0.03 electron. A positive imbalance makes Vzz more positive, but uneven p orbitals, which aren't counted, often outweigh it.", "At Si, As, P1 and P2, a coarser mesh of k-points may change the gradient by up to a quarter, or by 0.04 × 10²¹ V/m² where it is small.", "Where the asymmetry is near 1, Vzz's sign and axis say little."]}, "run_times": {"this_property": ["r²SCAN single point with electric field gradients, 2 runs (8 atoms): 24 s (1,296 k-points) and 43 s (2,880 k-points) on 16 vCPUs (AMD EPYC).", "r²SCAN single point (8 atoms, 600 k-points): 16 s on 16 vCPUs (AMD EPYC).", "Together these used 22 vCPU-minutes."]}}